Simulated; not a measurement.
{"material": "amorphous Si₂₈Ge₈Te₆₄", "family": "selector and phase-change alloys", "design": {"base": "Te", "second": "Si", "second_percent": 28, "third": "Ge", "third_percent": 8, "fourth": null, "fourth_percent": 0}, "nominal_atomic_percent": {"Ge": 8.0, "Si": 28.0, "Te": 64.0}, "method": "One cell of this glass, which learned potentials quenched from the melt and DFT then relaxed. One cell's values scatter about the glass's. The melts were cooled under a load, which was chosen to bring six trial glasses near their measured densities. So fast a quench leaves more disorder than a real glass has, and the composition may really crystallise or unmix. VASP then calculated the cells in r²SCAN+rVV10 at one k-point, without spin. A cell counts as relaxed if no force is over 0.15 eV/Å. A learned potential proposes how the ions follow a strain or a field, and directions in which it slides are pinned. That can leave one cell's modulus a fifth too high. The moduli are Voigt's averages, an upper bound. Neighbours are counted within 0.4 Å of the sum of their covalent radii but not across four-membered rings, and their means are over the atoms. The mean bond length averages each kind of bond's median. The formation energy is from the elements' crystals and molecules, whose runs had their own cutoff and k-meshes, with no correction. The electrons' responses are plain r²SCAN's. The spectrum is of independent electrons on a finer mesh, with the empty bands raised by HSE06's shift. Tauc's line is fitted where α is 100,000 to 400,000 per cm. The index is at 1550 nm, from that spectrum alone. The index leaves out the defects' absorption, below the Tauc gap or under 0.25 eV in r²SCAN. A nearly gapless cell's index can be a fifth from the others'.", "check_against_measurements": {"summary": "Against measurements on chalcogenide films and glasses, this method's mean error, and its root-mean-square error in a change, were: density 3% low and 4% (32 cases, and 1 with no value); Young's modulus 14% low and 20% (32 cases); index 7% high and 11% (18 cases); dielectric constant κ 4% high and 24% (8 cases, and 2 with no value); Tauc gap 22% low and 29% (27 cases). Over amorphous materials of all sorts, they were 1% high and 2% for 50 bond lengths, and 1% high and 13% for 53 coordination numbers. Between like materials the Tauc gap did no better than predicting no change. There were too few cases to judge dielectric constant κ. No formation energy or thermal conductivity was compared.", "properties": {"density": {"bar": "met", "least_change_taken_as_resolved": "10%"}, "Young's modulus": {"bar": "missed, with an error in a change of 20%, against a bar of 13% and 44% for predicting no change", "least_change_taken_as_resolved": "22%"}, "refractive index": {"bar": "missed, with an error in a change of 11%, against a bar of 3.5% and 22% for predicting no change", "least_change_taken_as_resolved": "13%"}, "mean bond length": {"bar": "missed, with an error in a change of 2.7% among films, against a bar of 2% and 22% for predicting no change", "least_change_taken_as_resolved": "4%"}, "mean coordination number": {"bar": "missed, with an error in a change of 13% (15% among films), against a bar of 10% and 69% for predicting no change", "least_change_taken_as_resolved": "17%"}}, "failed": {"Tauc gap, between like materials": "an error in a change of 29%, against a bar of 9% and 24% for predicting no change"}}, "atoms_in_the_cell": {"Ge": 8, "Si": 28, "Te": 64}, "density_g_per_cm3": 4.473, "youngs_modulus_gpa": 15.192, "mean_coordination": 2.72, "mean_bond_length_angstrom": 2.555, "formation_energy_ev_per_atom": 0.032, "bulk_modulus_gpa": 12.621, "shear_modulus_gpa": 5.846, "failures": [], "structure_from_the_learned_potential": {"cubic_cell_side_angstrom": 15.207, "positions_angstrom": {"Ge": [[14.919, 1.752, 2.203], [7.687, 8.512, 14.103], [0.161, 13.615, 10.807], [7.068, 2.856, 13.133], [2.582, 5.002, 9.013], [9.394, 3.084, 9.824], [3.015, 4.019, 6.751], [12.967, 14.062, 14.251]], "Si": [[12.321, 10.198, 2.453], [1.891, 0.831, 8.555], [3.681, 2.306, 0.158], [10.472, 1.292, 1.153], [12.39, 4.499, 10.74], [5.709, 12.627, 3.905], [6.988, 2.573, 9.845], [1.638, 9.136, 11.901], [4.627, 6.711, 4.9], [7.994, 6.36, 11.099], [14.393, 7.345, 3.277], [7.772, 9.986, 12.21], [6.273, 5.666, 7.885], [11.542, 1.189, 4.687], [5.451, 3.94, 6.579], [9.494, 5.498, 9.512], [13.404, 9.843, 5.928], [0.589, 0.636, 13.88], [12.076, 4.413, 2.873], [11.085, 1.651, 8.795], [5.457, 10.344, 4.561], [4.571, 10.459, 14.052], [9.012, 12.1, 9.681], [6.19, 0.135, 1.049], [7.714, 1.4, 14.948], [12.155, 8.006, 3.346], [0.182, 6.552, 11.092], [7.963, 11.672, 6.766]], "Te": [[7.389, 13.735, 5.41], [2.154, 2.668, 10.24], [9.758, 15.147, 14.369], [14.547, 10.443, 1.217], [3.195, 2.338, 2.63], [6.144, 11.867, 12.644], [1.202, 12.02, 8.85], [13.005, 3.249, 8.58], [15.153, 7.765, 0.914], [2.225, 1.605, 6.172], [10.574, 3.506, 4.657], [6.607, 11.754, 8.922], [0.308, 8.646, 5.134], [4.695, 8.476, 3.048], [8.799, 6.244, 13.472], [11.608, 6.775, 9.966], [2.092, 10.833, 13.719], [10.32, 11.579, 7.619], [14.222, 4.746, 12.404], [6.364, 4.932, 4.425], [12.577, 11.77, 4.422], [10.543, 0.216, 6.785], [7.723, 9.632, 5.326], [14.715, 14.98, 8.668], [10.572, 14.794, 2.952], [3.72, 10.727, 6.355], [10.042, 10.878, 11.679], [13.767, 12.311, 12.326], [5.812, 1.135, 11.532], [14.031, 1.004, 4.676], [5.705, 1.322, 3.256], [11.498, 14.945, 10.424], [3.434, 14.068, 8.961], [2.482, 6.779, 12.183], [5.908, 4.923, 10.354], [14.379, 4.868, 3.827], [1.485, 2.952, 14.362], [1.985, 11.647, 4.424], [4.249, 11.664, 1.035], [8.714, 3.05, 1.373], [8.771, 14.502, 10.354], [0.033, 14.488, 0.761], [2.403, 5.556, 4.723], [2.094, 14.691, 12.169], [11.548, 8.093, 5.77], [2.802, 9.865, 9.792], [5.334, 4.074, 14.761], [5.138, 8.032, 14.257], [13.709, 10.417, 8.33], [14.375, 8.775, 11.791], [8.376, 9.389, 1.269], [10.831, 6.41, 1.92], [8.648, 6.194, 7.276], [4.724, 7.566, 7.326], [6.507, 1.818, 7.455], [12.608, 2.766, 0.925], [6.799, 12.819, 1.518], [10.686, 10.84, 0.61], [6.983, 8.536, 10.302], [0.211, 6.208, 8.627], [10.599, 3.328, 12.111], [13.581, 1.106, 12.875], [4.166, 15.107, 14.806], [3.566, 13.931, 3.911]]}}, "structure_relaxed_by_dft": {"cubic_cell_side_angstrom": 15.239, "positions_angstrom": {"Ge": [[14.979, 1.725, 2.223], [7.755, 8.507, 14.14], [0.185, 13.653, 10.827], [7.177, 2.815, 13.201], [2.552, 5.026, 8.993], [9.403, 3.061, 9.837], [2.989, 4.039, 6.741], [13.051, 13.986, 14.34]], "Si": [[12.334, 10.263, 2.457], [1.865, 0.843, 8.503], [3.749, 2.349, 0.146], [10.525, 1.321, 1.176], [12.437, 4.45, 10.724], [5.659, 12.621, 3.924], [6.99, 2.586, 9.877], [1.646, 9.149, 11.892], [4.659, 6.742, 4.943], [7.996, 6.335, 11.127], [14.393, 7.395, 3.298], [7.833, 9.993, 12.253], [6.272, 5.651, 7.913], [11.549, 1.221, 4.721], [5.428, 3.925, 6.618], [9.486, 5.463, 9.543], [13.427, 9.919, 5.972], [0.612, 0.616, 13.937], [12.096, 4.436, 2.877], [11.109, 1.64, 8.802], [5.457, 10.342, 4.586], [4.58, 10.516, 14.037], [8.979, 12.2, 9.716], [6.207, 0.114, 1.123], [7.74, 1.354, 15.016], [12.164, 8.074, 3.365], [0.185, 6.527, 11.037], [7.966, 11.691, 6.759]], "Te": [[7.358, 13.748, 5.403], [2.153, 2.68, 10.178], [9.804, 15.195, 14.43], [14.608, 10.506, 1.313], [3.206, 2.325, 2.603], [6.227, 11.895, 12.691], [1.272, 12.134, 8.856], [13.069, 3.214, 8.566], [15.181, 7.826, 0.949], [2.191, 1.627, 6.127], [10.565, 3.524, 4.644], [6.598, 11.734, 8.913], [0.275, 8.652, 5.199], [4.74, 8.466, 3.053], [8.828, 6.217, 13.492], [11.611, 6.721, 9.946], [2.103, 10.859, 13.718], [10.317, 11.689, 7.645], [14.28, 4.717, 12.376], [6.376, 4.935, 4.472], [12.62, 11.833, 4.431], [10.521, 0.232, 6.776], [7.75, 9.653, 5.311], [14.747, 14.96, 8.612], [10.621, 14.841, 2.977], [3.667, 10.655, 6.36], [10.053, 11.001, 11.721], [13.819, 12.317, 12.325], [5.825, 1.167, 11.572], [14.038, 1.14, 4.73], [5.665, 1.283, 3.325], [11.52, 14.933, 10.421], [3.465, 14.166, 8.939], [2.528, 6.781, 12.069], [5.884, 4.915, 10.384], [14.408, 4.907, 3.79], [1.516, 2.939, 14.408], [1.965, 11.537, 4.371], [4.208, 11.674, 1.007], [8.742, 3.08, 1.335], [8.778, 14.6, 10.464], [0.079, 14.501, 0.812], [2.422, 5.642, 4.73], [2.131, 14.719, 12.203], [11.55, 8.186, 5.796], [2.867, 9.953, 9.847], [5.397, 4.11, 14.757], [5.176, 8.094, 14.231], [13.763, 10.458, 8.368], [14.415, 8.741, 11.773], [8.384, 9.412, 1.28], [10.843, 6.455, 1.963], [8.651, 6.189, 7.311], [4.751, 7.595, 7.379], [6.442, 1.797, 7.511], [12.676, 2.776, 0.942], [6.748, 12.793, 1.525], [10.605, 11.011, 0.738], [7.096, 8.544, 10.305], [0.157, 6.176, 8.569], [10.652, 3.304, 12.129], [13.604, 1.032, 12.972], [4.201, 15.157, 14.873], [3.492, 13.889, 3.948]]}}, "run_times": ["melt and quench on a learned NEP in LAMMPS, and an anneal on PET-MAD-S 1.6, 6 runs (100 atoms): 1,116 to 1,508 s each on 4 vCPUs (AMD EPYC).", "r²SCAN+rVV10 relaxation in VASP, 6 runs (100 atoms): 531 to 3,030 s each on 16 vCPUs (AMD EPYC).", "r²SCAN response to a field in VASP, 3 runs (100 atoms): 2,436 to 4,032 s each on 16 vCPUs (AMD EPYC).", "r²SCAN+rVV10 force constants in VASP, 3 runs (100 atoms): 727 to 1,371 s each on 16 vCPUs (AMD EPYC).", "r²SCAN+rVV10 elastic constants in VASP, 6 runs (100 atoms): 786 to 2,058 s each on 16 vCPUs (AMD EPYC, Intel Xeon).", "HSE06 levels in VASP, 4 runs (100 atoms): 161 to 277 s each on 16 vCPUs (AMD EPYC, Intel Xeon).", "r²SCAN optical spectrum in VASP, 4 runs (100 atoms): 518 to 1,122 s each on 16 vCPUs (AMD EPYC, Intel Xeon).", "r²SCAN response to a field in VASP, with no result: 148 s on 16 vCPUs (AMD EPYC)."]}